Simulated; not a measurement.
{"formula": "LaFe6Si6", "space_group": "P6/mmm", "property": "magnetocrystalline anisotropy and orbital moments", "method": {"name": "r²SCAN with spin–orbit coupling, in the projected form, by second variation, summed by tetrahedra, without the spins' canting", "program": "dft", "known_error": "On 20 ferromagnetic metals in our tests, given their measured structures and orders, it had the measured easy direction for 16 and the anisotropy constant within a factor of two for 10, but another order can reverse its sign. r²SCAN has no unique form for spins that can tilt. On 60 random magnets with small cells, in the DFT code but with smearing, older PAW data and coarser k-meshes, the spin–orbit part in its multicollinear form, which we trust less, differed from the projected form's by a median of 21%, and had the other sign for 6."}, "notes": ["The anisotropy is for 0 K, and includes the dipolar energy. We haven't tested the orbital moments against measurements.", "An element's sites are numbered as they come in the structure.", "The remaining notes are on the crystal's structure and ground state.", "r²SCAN puts the magnetic metals Cr, Fe and Co too low in energy beside many of their compounds, so one that has been made can seem unstable, most of all where that element is among its competing phases.", "r²SCAN can give a metal moments that are too large, or that the real one lacks, and can choose the wrong order."], "values": {"anisotropy_constant_MJ_per_m3": -0.29, "anisotropy_energy_meV_per_magnetic_atom": -0.054, "easy_plane_at_right_angles_to": "c", "direction_is_clear_of_the_k_point_error": true, "orbital_moments_μB": {"spins along c": {"Fe": 0.052, "Si3": -0.004}, "spins along a": {"Fe": 0.053, "Si3": -0.002}}}, "structure": {"cell": {"a": 5.041, "c": 8.015}, "sites": [["La", "1a", 0, 0, 0], ["Fe", "6i", 0.5, 0, 0.2552], ["Si", "2c", "1/3", "2/3", 0], ["Si", "2d", "1/3", "2/3", 0.5], ["Si", "2e", 0, 0, 0.355]], "relaxed_in": "r²SCAN", "starting_structure": "a guess, made by putting other elements into a known structure and scaling its cell"}, "ground_state": {"method": "r²SCAN", "program": "dft", "energy_above_hull_meV_per_atom": 126, "magnetic_order": "antiferromagnetic"}, "notes_on_the_results": {"notes": ["In the calculated order, spins are parallel out to 2.52 Å, and opposed in all of the Fe–Fe pairs at 3.92 Å and in all at 4.09 Å. The real crystal's pattern can be another.", "Spin–orbit coupling is added to the collinear state by second variation. In r²SCAN the spin moments within atomic spheres are Fe ±2.39, Si3 ±0.05 μB.", "The spins lie in the plane at right angles to c. Along c they cost 0.054 meV per magnetic atom more, so K = −0.293 MJ/m³, to within about 0.067 from the k-points and how they are summed.", "In meV per magnetic atom, the energy along a less that along c is made of +0.071 from spin–orbit coupling in second variation with smearing, −0.022 from removing the smearing and −0.103 from the dipolar fields between the atoms (without a sample's shape). Half the change in each element's spin–orbit energy is La −0.044, Fe +0.116, Si −0.002. That splits what two elements cause together equally between them, and would add up to the first part if second order were exact.", "Orbital moments are means over a site's atoms, projected on orthogonalised (Löwdin) atomic orbitals, in second variation, and positive where parallel to the atom's spin.", "The dipolar part is summed over the spin density of the run without spin–orbit coupling. It leaves out each atom's field on itself, taking an atom to be all the points that lie nearest to it. With touching spheres as the atoms, it would be −0.102 meV per magnetic atom, in place of −0.103.", "In its projected form, r²SCAN sees the spin density only along the direction that is being tested, so a tilt of the spins away from that direction has no exchange field. Symmetry lets the spins cant when they lie along some of these directions. The projected form leaves out the energy of that canting, which can exceed the whole anisotropy, and reverse its sign.", "The finest k-mesh has 8,640 points. The directions' energies are summed on it by tetrahedra, which have no smearing but converge more slowly with the k-mesh. The density, the spin and orbital moments and the elements' shares have a Gaussian smearing of 0.1 eV. The PAW data and the cutoff, of 561 eV, are the defaults of the DFT code."]}, "run_times": {"this_property": ["r²SCAN single point (13 atoms, 320 k-points, spin-polarised): 78 s on 4 vCPUs (Intel Xeon).", "NumPy and SciPy, dipolar sum over the spin density: 18 s on 4 vCPUs (Intel Xeon).", "r²SCAN single point with force-theorem magnetic anisotropy, continued from the converged state, 2 runs (13 atoms, 320 k-points, spin-polarised): 12 min (2,560-point k-mesh for the non-self-consistent bands) and 28 min (8,640-point k-mesh for the non-self-consistent bands) on 4 vCPUs (Intel Xeon).", "Together these used 2.8 vCPU-hours."]}}